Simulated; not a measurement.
{"formula": "InAs", "space_group": "F-43m", "property": "relaxed structure and ground state", "method": {"name": "HSEsol", "program": "dft", "in_general": "The crystal is relaxed with density functional theory in a plane-wave PAW code, using HSEsol, a hybrid of PBEsol with a quarter of exact exchange at short range, with spin. DFT starts from a learned potential's guess (PET-MAD or PET-OMat) where that lies near the starting structure, and from the starting structure too where the guess goes far. A few collinear magnetic orders are tried wherever a moment survives, and the relaxation keeps the starting symmetry unless such an order lowers it. All this is at 0 K, for perfectly ordered crystals, without zero-point energy, spin–orbit coupling, a Hubbard U or long-range dispersion forces. Here r²SCAN relaxes each crystal first and searches its magnetic orders. HSEsol then relaxes it again on a coarser k-mesh, and its energy is corrected to the usual mesh by the change that r²SCAN shows between the two. In HSE06, where we tested it, that leaves an error of about 2 meV per atom in an insulator, and up to 20 in a metal. Where both functionals give a crystal no moments and a gap of over 0.15 eV, and r²SCAN shows that the coarser mesh displaces its structure, that is corrected in the same way.", "caveats": ["HSEsol keeps HSE06's screening length, which HSE06's authors chose partly by its agreement with 13 solids' measured band gaps, and this crystal may have been among them."]}, "values": {"volume_Å3_per_atom": 27.66, "density_g_per_cm3": 5.7, "formation_energy_eV_per_atom": -0.341, "band_gap_eV": 0.41, "least_direct_gap_eV": 0.41, "magnetic_order": "none"}, "structure": {"cell": {"a": 6.048}, "sites": [["In", "4a", 0, 0, 0], ["As", "4c", 0.25, 0.25, 0.25]], "relaxed_in": "HSEsol", "starting_structure": "a measured one from the Crystallography Open Database", "before_relaxation": {"space_group": "F-43m", "cell": {"a": 6.048}, "sites": [["In", "4a", 0, 0, 0], ["As", "4c", 0.25, 0.25, 0.25]]}}, "measured": ["Measured at an unlisted temperature: a = 6.048 Å (Iandelli, Gazzetta Chimica Italiana 71, 58, 1941; COD 1537448). Cells that old were often given in kX units, and so may be 0.2% too short. The relaxed volume is the same."], "notes_on_the_results": {"notes": ["Relaxed InAs: space group F-43m, 2 atoms in the primitive cell, 27.66 Å³ per atom, 5.70 g/cm³", "Neighbours: In has 4 As at 2.62 Å [InAs₄ tetrahedron]. As has 4 In at 2.62 Å.", "Formation energy: −0.341 eV per atom, from tetragonal In (space group I4/mmm) and black As (space group Cmce; HSEsol puts this form 19 meV per atom lower than grey As).", "Magnetism: no moments.", "r²SCAN had relaxed the crystal to 28.50 Å³ per atom.", "Band gap (HSEsol): 0.41 eV, direct, at Γ. On this structure r²SCAN's gap is 0.25 eV, and direct."]}, "run_times": {"this_calculation": ["The learned potential PET-MAD, first guess at the structure, which DFT may not use (2 atoms): 10 s on 4 vCPUs (AMD EPYC).", "r²SCAN single point, 5 runs (2 atoms): from 2 s (1,024 k-points, light settings) to 10 s (6×6×6 k-mesh, spin-polarised) on 4 vCPUs (Intel Xeon), summing to 24 s.", "r²SCAN relaxation, 2 runs (2 atoms): 20 s (12×12×12 k-mesh, 4 steps) and 32 s (16×16×16 k-mesh, 2 steps) on 4 vCPUs (Intel Xeon).", "HSEsol relaxation (2 atoms, 9×9×9 k-mesh, 4 steps): 85 s on 16 vCPUs (Intel Xeon).", "r²SCAN single point with band energies, 3 runs (2 atoms, 432 k-points): from 1 s (bands at 8 k-points) to 3 s (bands at 83 k-points) on 4 vCPUs (Intel Xeon), summing to 6 s.", "HSEsol single point with band energies, 2 runs (2 atoms, 7×7×7 k-mesh): 9 s (bands at 1 k-point) and 10 s (bands at 2 k-points) on 16 vCPUs (Intel Xeon).", "Together these used 34 vCPU-minutes."]}}